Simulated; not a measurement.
{"formula": "CoC2O4·2H2O", "space_group": "C2/c", "property": "surface energy and band edges", "of": {"face": "(0 0 1)", "termination": "2 O, with CH2 at 0.56 Å beneath it as cut", "pattern": "2 of 2 that end so"}, "method": {"name": "r²SCAN+U+rVV10 (U = 2.3 eV on Co) on a slab", "program": "dft"}, "notes": ["The cut breaks only hydrogen bonds, 13.3 H···O (1.78 to 1.80 Å) per nm², for the two new faces together.", "In the slab's middle, the orbitals that have a U started from the crystal's own filling. Near its faces they went on from a thinner slab's, which had started from that too. The free atoms were slightly shaken. The outer ions' other fillings weren't searched, and one may lie lower.", "The slab is bare and stoichiometric. A learned potential (PET-OMat) chose its cut and starting positions, from which r²SCAN+U+rVV10 relaxed it, with its middle held.", "The remaining notes are on the crystal's structure and ground state.", "In our tests on oxides, the gap in r²SCAN with a U missed measured ones by 0.5 eV on average, and was about as often too wide as too narrow.", "r²SCAN+U+rVV10 can choose the wrong magnetic order, or give one to a crystal that really has none."], "caution": "Some of these results are doubtful; see the notes after them.", "values": {"surface_energy_J_per_m2": null, "ionisation_energy_eV": null, "electron_affinity_eV": null}, "structure": {"cell": {"a": 11.061, "b": 5.441, "c": 9.382, "beta": 124.47}, "sites": [["Co", "4e", 0, 0.0605, 0.25], ["H", "8f", 0.1681, 0.1531, 0.1434], ["H", "8f", 0.2307, 0.3784, 0.6522], ["C", "8f", 0.0511, 0.4382, 0.8505], ["O", "8f", 0.0885, 0.3565, 0.4247], ["O", "8f", 0.0888, 0.2327, 0.9235], ["O", "8f", 0.1837, 0.0559, 0.2403]], "relaxed_in": "r²SCAN+U+rVV10 (U = 2.3 eV on Co)", "starting_structure": "a measured one from the Crystallography Open Database", "slab": {"atoms": 156, "thickness_A": 23.2, "surface_cell": {"a": 6.16, "b": 9.86, "gamma": 82.1}}}, "ground_state": {"method": "r²SCAN+U+rVV10", "program": "dft", "energy_above_hull_meV_per_atom": 41, "magnetic_order": "antiferromagnetic"}, "notes_on_the_results": {"notes": ["The slab, or the cell that it's set against, may not have kept the crystal's state of spins and orbitals. So its figures are unreliable, and none is given as a value.", "The remaining notes are on the crystal's structure and ground state.", "Its volume ends 6% smaller than in the measured structure from which it began. The calculation leaves out thermal and zero-point expansion."], "on_the_method": {"known_error": "None applies, since it gives no value."}}, "run_times": {"this_property": ["The learned potential PET-OMat, first guess at the structure, which DFT may not use (52 atoms): 16 s on 4 vCPUs (AMD EPYC).", "The learned potential PET-OMat, screening and relaxations of candidate slabs, 6 runs: from 6 s (at most 96 atoms) to 15 min (at most 200 atoms, 8 faces) on 16 vCPUs, summing to 27 min.", "r²SCAN+U+rVV10 relaxation in a fixed cell, 15 runs (spin-polarised): from 69 s (52 atoms, 24 k-points, 5 steps) to 39 min (104 atoms, 6 k-points, cell with vacuum, 7 steps) on 16 vCPUs, summing to 3.0 h.", "r²SCAN+U+rVV10 single point, 22 runs (spin-polarised): from 28 s (52 atoms, 24 k-points) to 24 min (156 atoms, 6 k-points, cell with vacuum) on 16 vCPUs, summing to 77 min.", "r²SCAN+U+rVV10 single point with band energies, 8 runs (spin-polarised): from 50 s (52 atoms, 20 k-points, bands at 1 k-point) to 17 min (260 atoms, 4 k-points, bands at 14 k-points, cell with vacuum) on 16 vCPUs (Intel Xeon), summing to 53 min.", "HSE06 single point with band energies (52 atoms, 12 k-points, bands at 1 k-point, spin-polarised): 1.9 min on 16 vCPUs (AMD EPYC).", "HSE06 single point, 5 runs (4 k-points, spin-polarised, cell with vacuum): from 7.8 min to 23 min (both of those: 104 atoms) on 16 vCPUs (Intel Xeon), summing to 71 min.", "Together these used 109 vCPU-hours.", "These runs were for 6 cuts of its faces together."]}}